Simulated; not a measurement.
{"formula": "BaPrTcN4", "space_group": "P2_1/m", "property": "refractive index and optical absorption", "method": {"name": "r²SCAN by independent particles, moved to HSE06's gap, without excitons, local fields, phonons or spin–orbit coupling", "program": "our DFT code", "known_error": "We have no test with 4f electrons held in the core, and in our tests on 54 other crystals with direct gaps over 1.2 eV, it missed the refractive index measured below the gap by 3% on average."}, "notes": ["The 4f electrons of Pr are held in the core, so every transition from or to them is missing, and the real crystal can absorb light below these onsets.", "The onsets share the error of HSE06's gap. In our tests on six semiconductors with 4f electrons in the core, HSE06's gap was narrower than the measured one, mostly an edge of absorption, by 0.35 eV on average and by up to 0.6.", "Coordinates of k are in the reciprocal axes of the conventional cell.", "The remaining notes are on the crystal's structure and ground state.", "Pr is calculated as trivalent, with its 4f electrons held in the core, so their moment and levels are left out. Its PAW file is pslibrary's, regenerated with an added f projector that was set by agreement with VASP.", "The gap in r²SCAN is usually too narrow, but the 4f levels that are left out, above all Pr's and Tb's, can really lie inside a wide gap, and make the real one narrower still."], "values": {"refractive_index_at_long_wavelengths": 2.47, "electronic_permittivity": 6.1, "refractive_index_at_589_nm": 2.63, "refractive_index_at_589_nm_by_polarisation": {"along b": 2.58, "nearly perpendicular to the ab plane": 2.6, "at 3° from a": 2.72}, "birefringence_at_long_wavelengths": 0.123, "birefringence_at_589_nm": 0.139, "abbe_number": null, "onset_of_direct_absorption_at_1_per_μm_eV": 2.97, "onset_above_band_gap_eV": 0.28, "onset_of_direct_absorption_at_10_per_μm_eV": 3.42, "direct_absorption_at_589_nm_per_μm": 0, "efficiency_of_an_ideal_solar_cell_0.5_μm_thick_by_direct_absorption_percent": 4.9}, "structure": {"cell": {"a": 6.092, "b": 5.87, "c": 7.465, "beta": 106.82}, "sites": [["Ba", "2e", 0.2161, 0.25, 0.4275], ["Pr", "2e", 0.2833, 0.25, 0.9485], ["Tc", "2e", 0.7414, 0.25, 0.823], ["N", "2e", 0.9213, 0.25, 0.0576], ["N", "2e", 0.9254, 0.25, 0.6719], ["N", "4f", 0.4505, 0.508, 0.2144]], "relaxed_in": "r²SCAN", "starting_structure": "a calculated one from the Alexandria database"}, "ground_state": {"method": "r²SCAN", "program": "our DFT code", "energy_above_hull_meV_per_atom": 0, "magnetic_order_without_4f_moments": "none"}, "notes_on_the_results": {"notes": ["Every transition is moved up by 0.65 eV, which makes the least direct gap 2.73 eV, as in HSE06. The band gap in HSE06 is 2.69 eV, and without phonons nothing is absorbed between the two.", "The transition across r²SCAN's least direct gap, at a point near k = (0.2, 0, 0), is forbidden or nearly so: its Kane energy 2|p|²/m is under 0.01 eV. The first transition at that point whose mean Kane energy is 1 eV or more lies 1.29 eV higher.", "Some polarisation reaches 1 per μm at 2.92 eV, and at 3.29 eV all of them do, a spread of 0.37 eV. The first polarisation lies at 4° from c and the last at 4° from a, 73° apart.", "Up to 10 eV, the mean ε₂, smoothed by 0.1 eV, has peaks of 6.5 at 4.0 eV, 6.5 at 5.7 eV and 8.7 at 7.1 eV.", "The mean index rises by 0.1526 from 656 to 486 nm, for an Abbe number of 10.7, which doesn't count, since the crystal absorbs at or near those wavelengths.", "Sunlight (AM1.5G) offers 4.1 mA/cm² above the band gap of 2.69 eV, of which a film 500 nm thick on a mirror, with no reflection at its front, absorbs 2.2. With only the radiative loss of a perfect absorber with that gap, a film's efficiency would be 4.9%."]}, "run_times": {"this_property": ["Our DFT code, HSE06 single point with band energies (14 atoms, 40 k-points, bands at 6 k-points): 2.9 min on 16 vCPUs (Intel Xeon).", "Our DFT code, r²SCAN single point with independent-particle optics (14 atoms, 72 k-points, 36-point k-mesh for the optics, 137 bands, k·p interpolation between the k-points): 2.0 min on 4 vCPUs (Intel Xeon).", "Our DFT code, r²SCAN single point with independent-particle optics (14 atoms, 72 k-points, 1 k-point for the optics, 53 empty bands): 52 s on 4 vCPUs (Intel Xeon).", "Together these used 58 vCPU-minutes."]}}